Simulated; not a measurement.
{"formula": "Hf3TiO8", "space_group": "P-1", "property": "barrier to an ion's migration", "of": {"ion": "O", "charge": -2, "mechanism": "vacancy", "path": "the easiest"}, "method": {"name": "r²SCAN in a supercell, on paths from nudged elastic bands in the learned potential PET-MAD", "program": "The DFT code, with UPET 0.3.1 and ASE 3.30 for the paths", "known_error": "For doubly charged ions in crystals without moments we have compared only four barriers with measurements, which plain r²SCAN missed by 0.1 to 0.3 eV, three of them too low."}, "notes": ["The barrier is the least energy, above the lowest form of one isolated vacancy, at which the hops that were found join into an endless path. The energy to make the vacancy, its binding to other defects, and zero-point motion are left out.", "The supercell has 96 atoms and repeats every 10.5 Å, with the crystal's lattice held. The vacancy is made by removing O²⁻, against a uniform background charge, so no polaron goes with it.", "The potential's own values come from structures that the learned potential PET-MAD relaxed and DFT didn't. The potential was trained on r²SCAN, and has no notion of charge.", "An element's sites are numbered in the order in which the structure lists them.", "Fixed settings of the search for hops, unless a run says otherwise: BFGS relaxes the defect's forms to 0.015 eV/Å or for 150 steps, whichever comes first. A band starts with 5 to 9 images between its ends, and has springs of 1 eV/Å² and the improved tangent. FIRE moves it to 0.3 eV/Å or for 25 steps, and then, with its top image climbing and looser limits for the others, to 0.04 eV/Å or for 80 steps. A band that passes a resting place is split there. A top image that hasn't settled is then moved on its own, by BFGS. A hop is given up if its ends relax to other places, if over 0.12 eV/Å is left on its top image, or if an atom jumps over 2.2 Å between images. In a larger cell BFGS relaxes each form and saddle to 0.01 eV/Å or for 110 steps, with a saddle kept from moving along its band. Any band still running 120 minutes into the search is stopped, and so is any relaxation at 180 minutes.", "Fixed settings of DFT's correction of a hop: it takes up to 10 quasi-Newton steps, which start from the potential's force constants and move no atom over 0.2 Å. They end once the next is predicted to change the energy by under 0.02 eV, or 0.06 after the last that is allowed, and that change is added. A saddle whose first forces reach 0.15 eV/Å (rms) is also tested by a step off it, if any step is left.", "The values leave out spin–orbit coupling.", "The remaining notes are on the crystal's structure and ground state.", "In a wide-gap oxide of Ti, V, Nb, Ta, Mo or W, the gap in r²SCAN is typically 0 to 15% below the measured edge of absorption, by our tests."], "caution": "Some of these results are doubtful; see the notes after them.", "structure": {"cell": {"a": 5.044, "b": 5.26, "c": 10.203, "alpha": 90.66, "beta": 90.83, "gamma": 99.17}, "sites": [["Hf", "2i", 0.2154, 0.2859, 0.4804], ["Hf", "2i", 0.2183, 0.2916, 0.9786], ["Hf", "2i", 0.2201, 0.794, 0.7704], ["Ti", "2i", 0.2484, 0.7938, 0.2731], ["O", "2i", 0.0391, 0.0346, 0.6243], ["O", "2i", 0.0505, 0.0217, 0.1219], ["O", "2i", 0.0613, 0.533, 0.6248], ["O", "2i", 0.0633, 0.5293, 0.1342], ["O", "2i", 0.4273, 0.6471, 0.407], ["O", "2i", 0.426, 0.6567, 0.9168], ["O", "2i", 0.4337, 0.137, 0.3383], ["O", "2i", 0.4449, 0.16, 0.8323]], "relaxed_in": "r²SCAN", "starting_structure": "an ordered model of a disordered alloy, made by putting other elements into a structure from the Materials Project or the Crystallography Open Database and relaxing it with the learned potential PET-OMat"}, "values": {"barrier_eV": 0.82, "path_crosses_the_crystal": "along b", "hops_calculated_in_DFT": [{"between": "O7 and O5", "length_Å": 2.77, "saddle_above_the_lowest_form_eV": 0.76}, {"between": "O7 and O5", "length_Å": 2.67, "saddle_above_the_lowest_form_eV": 0.82}], "energy_above_the_lowest_form_eV": {"O7": 0.0, "O8": 0.03, "O5": 0.23, "O6": 0.35}, "neighbours_of_the_moving_ion": {"at_the_limiting_saddle": "1 Ti at 1.91 Å and 1 Hf at 2.22 Å", "nearest_other_atom_there": "O at 2.52 Å", "nearest_Ti_there_had_they_not_moved": "1.73 Å", "nearest_Ti_when_it_is_on_its_lattice_site": "1 at 1.87 Å"}, "by_the_learned_potential_alone": {"barrier_without_size_correction_eV": 0.79, "energies_along_the_limiting_hop_without_size_correction_eV": [0.0, 0.33, 0.68, 0.79, 0.64, 0.37, 0.23], "limiting_hop_bows_by_Å": 0.3}}, "ground_state": {"method": "r²SCAN", "program": "dft", "energy_above_hull_meV_per_atom": 27, "magnetic_order": "none"}, "notes_on_the_results": {"notes": ["As the potential relaxes it in this supercell, without DFT, the vacancy is lowest at O7. It is 0.05 eV higher at O8, 0.23 eV higher at O5, 0.40 eV higher at O6 and 0.67 eV higher at O3.", "The barrier isn't corrected for the strain between the defect and its periodic copies, which is often worth 0.1 eV. The potential's correction, from a cell of 288 atoms (14.2 Å), wasn't applied, since its energies, on structures that it relaxed and DFT didn't, shift there against each other by up to 0.09 eV, which for an anion's vacancy may come from a change of its charge in the potential, and not from strain. By a sum over point charges, the charge's interaction with its copies makes the barrier too high by about 0.5 eV divided by the static permittivity, which wasn't calculated.", "On the potential's vacancy and saddle, r²SCAN found forces of 0.10 eV/Å (rms). Relaxing them in r²SCAN moved atoms by up to 0.04 Å. That took 1 step for the vacancy and 1 step for the saddle.", "By the potential alone, on structures that it relaxed and with its size corrections, joining hops into one network in the ab plane takes 0.20 eV more than its own easiest path.", "Joining hops into one network in all three directions takes 0.97 eV, by a calculation that rests partly on structures which only the potential relaxed.", "In the supercell the potential has 0.79 eV for the saddle that limits its own easiest path, and on the same structures, with no atom moved, a second potential, PET-OMat, has 0.80 eV.", "The search follows a limited number of forms and hops, and can miss a lower path. Of 54 candidate hops, 13 were followed to a saddle."]}, "run_times": {"this_property": ["The learned potential PET-MAD, relaxations and nudged elastic bands for a vacancy's hops (95 atoms, at least 13 paths, minima and saddles relaxed again with 287 atoms): 11 min on 16 vCPUs (AMD EPYC).", "The learned potential PET-MAD, finite-difference Hessian to precondition DFT's steps, 6 runs (95 atoms): 3.0 to 3.2 min each on 4 vCPUs (AMD EPYC), summing to 19 min.", "r²SCAN single point, 12 runs (95 atoms, 1 k-point, charged cell): 32 to 56 s each on 4 vCPUs (AMD EPYC), summing to 8.8 min.", "Together these used 4.8 vCPU-hours."]}}